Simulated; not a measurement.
{"material": "amorphous In₀.₈Ga₀.₂O₁.₅ on InP", "family": "amorphous insulators on silicon, germanium and other cubic channels", "design": {"channel": "InP", "host": "In", "guest": "Ga", "share": 0.2, "nitrogen": 0}, "what": "one periodic stack of amorphous In₀.₈Ga₀.₂O₁.₅ and InP(001), with two interfaces", "formula": "Ga13In101O111P40", "method": "A stack is periodic, with two abrupt interfaces on InP(001), and has no native oxide, interlayer, hydrogen or fixed charge. Both of the channel's faces end in In. The insulator has just enough extra anions to take the electrons of the faces' cut bonds. The insulator was melted and quenched between the faces by the learned potential PET-MAD, with every mass set to 25 u, under restraints that keep the channel whole, its back bonds free of anions, the anions apart and the film unpolarised. Then r²SCAN relaxed it for up to about eight steps at one k-point, with the channel's inner planes held, and lined up the two sides by the potentials at their atoms. The insulator's edges are medians over 6 cells of the glass alone, which PET-MAD quenched and r²SCAN relaxed. They are from PBE0 with 1/ε∞ of exact exchange, in one snapshot of PET-MAD's zero-point and 300 K vibrations. The channel's edges are HSE06's at r²SCAN's lattice, with the valence edge raised as spin–orbit coupling raises r²SCAN's. The code is our DFT code, but for the channel's lattice and spin–orbit shift and the glass's ε∞, which are VASP's.", "check_against_measurements": {"summary": "This method failed its check, against internal photoemission from one group on 12 channels and photoemission from seven groups on silicon. Between channels, a change in the insulator's conduction edge over the channel's valence edge was 0.68 eV off (root mean square), where 0.5 was allowed and predicting no change gives 0.70. A change of insulator was 0.69 eV off for electrons, against 0.64, and 0.87 for holes, against 0.92. Without silica, both were about twice as far off as predicting no change. Against internal photoemission, the conduction edges of insulators other than silica lay 0.5 eV too low on silicon, on average, and 0.5 eV too high on germanium. Barriers for holes were 0.7 eV too high on average, and Al₂O₃'s and HfO₂'s on silicon 0.9 to 2.3 eV too high. Nine of the alloy channels weren't compared, SiGe among them. The channel's gap, which the barrier for electrons subtracts, is unchecked, as are the density, the permittivity and the bonds.", "properties": {}}, "caveats": ["The potential feels no long-range field, and it sets where the ions near the interface end up, and so the interface's dipole. Melting eight pairs again in r²SCAN moved their mean barriers by up to 0.7 eV, and the standard errors leave that out.", "A stack has a gap if r²SCAN gives it over 0.3 eV at its one k-point. The others are averaged in, and the mean is unsound if they are the majority.", "By our own rule, a cell is partly crystallised if its cations' strongest Bragg peak is over half a perfect crystal's. Glassy ones have 0.15 to 0.4 of it, and some lie between.", "The hybrid's gaps of these glasses can miss those of real films by about 2 eV either way. Silica's is 9.9 eV against a measured 8.9 (Afanas'ev and Stesmans, 2000)."], "this_stack": {"electron_barrier_ev": -0.963, "hole_barrier_ev": 2.432, "r2scan_gap_at_one_k_point_ev": 0.375}, "mean_of_all_stacks": {"electron_barrier_ev": -1.061, "hole_barrier_ev": 2.53, "percent_with_a_gap": 60.0}, "partly_crystallised": false, "strongest_bragg_peak_of_the_cations": 0.289, "mean_atom_of_the_channel_faces": {"bonds_to_insulator_anions": 2.562, "bonds_to_insulator_cations": 0.188, "bonds_along_the_face": 0.0, "share_with_under_four_bonds": 0.0}, "largest_force_left_ev_angstrom": 0.067, "quench_ps": 13.8, "structure_from_learned_potential": {"lattice_angstrom": [[11.81, 0.0, 0.0], [0.0, 11.81, 0.0], [0.0, 0.0, 34.16]], "sites_fractional": [["In", 0.9637, 0.9726, 0.4455], ["In", 0.2807, 0.2805, 0.4324], ["In", 0.9926, 0.5319, 0.4447], ["In", 0.2572, 0.7384, 0.4302], ["In", 0.4665, 0.0047, 0.4412], ["In", 0.79, 0.2497, 0.4327], ["In", 0.533, 0.5219, 0.4407], ["In", 0.7298, 0.7619, 0.423], ["P", 0.1189, 0.3855, 0.3934], ["P", 0.3722, 0.1294, 0.3895], ["P", 0.1187, 0.8753, 0.3956], ["P", 0.3882, 0.6147, 0.3886], ["P", 0.6368, 0.3738, 0.3936], ["P", 0.8866, 0.1106, 0.3879], ["P", 0.607, 0.8968, 0.3869], ["P", 0.8714, 0.6276, 0.3906], ["In", 0.0074, 0.253, 0.3477], ["In", 0.243, 0.9967, 0.3482], ["In", 0.0014, 0.7522, 0.348], ["In", 0.2488, 0.4986, 0.3475], ["In", 0.5072, 0.2559, 0.3477], ["In", 0.7491, 0.0016, 0.3452], ["In", 0.4995, 0.7514, 0.3462], ["In", 0.7506, 0.4979, 0.3469], ["P", 0.125, 0.125, 0.3025], ["P", 0.375, 0.375, 0.3025], ["P", 0.125, 0.625, 0.3025], ["P", 0.375, 0.875, 0.3025], ["P", 0.625, 0.125, 0.3025], ["P", 0.875, 0.375, 0.3025], ["P", 0.625, 0.625, 0.3025], ["P", 0.875, 0.875, 0.3025], ["In", 0.0, 0.0, 0.2593], ["In", 0.25, 0.25, 0.2593], ["In", 0.0, 0.5, 0.2593], ["In", 0.25, 0.75, 0.2593], ["In", 0.5, 0.0, 0.2593], ["In", 0.75, 0.25, 0.2593], ["In", 0.5, 0.5, 0.2593], ["In", 0.75, 0.75, 0.2593], ["P", 0.125, 0.375, 0.2161], ["P", 0.375, 0.125, 0.2161], ["P", 0.125, 0.875, 0.2161], ["P", 0.375, 0.625, 0.2161], ["P", 0.625, 0.375, 0.2161], ["P", 0.875, 0.125, 0.2161], ["P", 0.625, 0.875, 0.2161], ["P", 0.875, 0.625, 0.2161], ["In", 0.0, 0.25, 0.1729], ["In", 0.25, 0.0, 0.1729], ["In", 0.0, 0.75, 0.1729], ["In", 0.25, 0.5, 0.1729], ["In", 0.5, 0.25, 0.1729], ["In", 0.75, 0.0, 0.1729], ["In", 0.5, 0.75, 0.1729], ["In", 0.75, 0.5, 0.1729], ["P", 0.125, 0.125, 0.1296], ["P", 0.375, 0.375, 0.1296], ["P", 0.125, 0.625, 0.1296], ["P", 0.375, 0.875, 0.1296], ["P", 0.625, 0.125, 0.1296], ["P", 0.875, 0.375, 0.1296], ["P", 0.625, 0.625, 0.1296], ["P", 0.875, 0.875, 0.1296], ["In", 0.0016, 0.0013, 0.087], ["In", 0.2541, 0.2478, 0.0858], ["In", 0.9989, 0.4978, 0.0861], ["In", 0.2495, 0.754, 0.0866], ["In", 0.4997, 0.9996, 0.0831], ["In", 0.7565, 0.2463, 0.0853], ["In", 0.5075, 0.4935, 0.0857], ["In", 0.745, 0.7492, 0.0848], ["P", 0.1366, 0.3853, 0.0441], ["P", 0.3677, 0.1221, 0.0411], ["P", 0.1232, 0.8799, 0.0428], ["P", 0.3868, 0.6318, 0.0469], ["P", 0.6345, 0.3705, 0.0415], ["P", 0.8914, 0.1296, 0.0407], ["P", 0.6232, 0.8684, 0.0395], ["P", 0.8618, 0.6096, 0.043], ["In", 0.0404, 0.2452, 0.9985], ["In", 0.2314, 0.9964, 0.9882], ["In", 0.9867, 0.748, 0.0077], ["In", 0.2487, 0.5444, 0.9998], ["In", 0.517, 0.2356, 0.9994], ["In", 0.7643, 0.9953, 0.0007], ["In", 0.4663, 0.7551, 0.9901], ["In", 0.7549, 0.4805, 0.9901], ["O", 0.6696, 0.2358, 0.7977], ["O", 0.2119, 0.4817, 0.84], ["O", 0.0577, 0.238, 0.8472], ["O", 0.2609, 0.7791, 0.583], ["In", 0.7972, 0.1353, 0.5267], ["O", 0.9158, 0.1361, 0.4753], ["O", 0.9045, 0.1332, 0.7788], ["O", 0.8434, 0.8416, 0.4596], ["O", 0.308, 0.4784, 0.6302], ["In", 0.6633, 0.6533, 0.561], ["O", 0.7326, 0.2069, 0.6705], ["O", 0.1881, 0.4299, 0.9567], ["O", 0.56, 0.9306, 0.4855], ["Ga", 0.1294, 0.5389, 0.7416], ["O", 0.1778, 0.0066, 0.5987], ["In", 0.2718, 0.5027, 0.4848], ["In", 0.3866, 0.1611, 0.6967], ["O", 0.459, 0.7074, 0.6706], ["In", 0.3972, 0.1346, 0.8822], ["In", 0.8271, 0.2853, 0.7675], ["Ga", 0.4945, 0.7733, 0.4808], ["In", 0.0911, 0.7922, 0.616], ["O", 0.5069, 0.5944, 0.5856], ["In", 0.845, 0.5838, 0.7716], ["In", 0.4977, 0.8273, 0.8825], ["In", 0.1335, 0.9934, 0.6972], ["In", 0.9128, 0.1742, 0.6682], ["In", 0.2971, 0.7597, 0.6993], ["O", 0.2472, 0.0483, 0.8918], ["In", 0.8187, 0.8764, 0.595], ["In", 0.1178, 0.174, 0.902], ["In", 0.0461, 0.2405, 0.4976], ["In", 0.7316, 0.7159, 0.9324], ["O", 0.4164, 0.6801, 0.8201], ["O", 0.1221, 0.7643, 0.8343], ["O", 0.6373, 0.7051, 0.8753], ["In", 0.5312, 0.2918, 0.4931], ["In", 0.5636, 0.5775, 0.8327], ["In", 0.3813, 0.44, 0.7359], ["In", 0.1399, 0.5376, 0.6425], ["In", 0.4728, 0.5378, 0.6418], ["In", 0.5643, 0.9459, 0.5461], ["O", 0.5117, 0.0013, 0.8922], ["O", 0.6556, 0.6183, 0.7808], ["In", 0.5884, 0.8179, 0.6469], ["In", 0.5118, 0.002, 0.9528], ["In", 0.3737, 0.6691, 0.5534], ["O", 0.8555, 0.8322, 0.9733], ["In", 0.3335, 0.9236, 0.6081], ["O", 0.016, 0.8964, 0.5003], ["O", 0.9109, 0.8071, 0.6513], ["O", 0.5323, 0.7655, 0.536], ["O", 0.9584, 0.0191, 0.6908], ["O", 0.2692, 0.2778, 0.892], ["O", 0.9994, 0.6366, 0.6083], ["O", 0.7328, 0.9956, 0.556], ["In", 0.9867, 0.6777, 0.8619], ["O", 0.4184, 0.1582, 0.9488], ["In", 0.0537, 0.5222, 0.9346], ["In", 0.6378, 0.3569, 0.6916], ["In", 0.9766, 0.0857, 0.8318], ["In", 0.5706, 0.6679, 0.7284], ["O", 0.2956, 0.3211, 0.703], ["Ga", 0.2133, 0.748, 0.9378], ["O", 0.8406, 0.0572, 0.9468], ["O", 0.8028, 0.7624, 0.5456], ["In", 0.8299, 0.8945, 0.6965], ["O", 0.4323, 0.5192, 0.8745], ["In", 0.8518, 0.6421, 0.6483], ["In", 0.0581, 0.4013, 0.8231], ["O", 0.8601, 0.6912, 0.8201], ["O", 0.457, 0.8085, 0.7447], ["O", 0.2797, 0.924, 0.6679], ["O", 0.3637, 0.1884, 0.8202], ["O", 0.9508, 0.6219, 0.5019], ["O", 0.1669, 0.2407, 0.5804], ["O", 0.0662, 0.4747, 0.6944], ["In", 0.501, 0.2281, 0.7803], ["In", 0.7437, 0.8122, 0.8381], ["In", 0.974, 0.5431, 0.5574], ["O", 0.2166, 0.1196, 0.7318], ["In", 0.6601, 0.2768, 0.8553], ["O", 0.3761, 0.8517, 0.4539], ["In", 0.2762, 0.0564, 0.7852], ["O", 0.4404, 0.0721, 0.754], ["In", 0.3019, 0.2943, 0.9511], ["Ga", 0.9066, 0.7784, 0.505], ["O", 0.2761, 0.588, 0.7299], ["Ga", 0.0116, 0.2899, 0.5809], ["In", 0.0615, 0.8093, 0.7766], ["O", 0.5752, 0.8627, 0.8231], ["In", 0.13, 0.2837, 0.7169], ["O", 0.3304, 0.6668, 0.9604], ["O", 0.1785, 0.1042, 0.5091], ["O", 0.5952, 0.1629, 0.6037], ["O", 0.6619, 0.8041, 0.7036], ["O", 0.8656, 0.7845, 0.8941], ["In", 0.2766, 0.6368, 0.857], ["O", 0.6847, 0.2027, 0.4801], ["O", 0.7554, 0.3395, 0.9485], ["In", 0.1983, 0.9127, 0.8592], ["O", 0.1733, 0.1589, 0.9672], ["O", 0.8329, 0.4665, 0.6485], ["In", 0.7813, 0.4123, 0.511], ["O", 0.1254, 0.8777, 0.9474], ["O", 0.3925, 0.2731, 0.5527], ["O", 0.1081, 0.1695, 0.6647], ["O", 0.3865, 0.6474, 0.4902], ["O", 0.989, 0.887, 0.5809], ["O", 0.8157, 0.2499, 0.88], ["O", 0.5769, 0.8185, 0.9432], ["O", 0.9069, 0.8691, 0.7541], ["In", 0.0751, 0.0022, 0.5458], ["O", 0.9807, 0.4962, 0.8747], ["O", 0.5083, 0.278, 0.7217], ["O", 0.3373, 0.9202, 0.8177], ["O", 0.8732, 0.5498, 0.9436], ["O", 0.8258, 0.9663, 0.8273], ["O", 0.26, 0.5295, 0.5443], ["O", 0.7844, 0.5149, 0.5633], ["Ga", 0.3214, 0.145, 0.5226], ["O", 0.1387, 0.3956, 0.7664], ["O", 0.3488, 0.1636, 0.6339], ["O", 0.595, 0.4042, 0.6354], ["O", 0.8818, 0.3882, 0.461], ["O", 0.9719, 0.1503, 0.5505], ["O", 0.7112, 0.72, 0.6178], ["O", 0.4026, 0.3979, 0.4596], ["O", 0.8634, 0.6004, 0.7108], ["In", 0.5597, 0.9562, 0.7299], ["O", 0.6388, 0.5728, 0.9541], ["O", 0.1338, 0.6536, 0.9013], ["O", 0.522, 0.5106, 0.705], ["O", 0.7271, 0.9575, 0.6442], ["In", 0.7466, 0.3599, 0.6058], ["O", 0.0363, 0.6292, 0.7706], ["O", 0.6262, 0.0997, 0.983], ["O", 0.5219, 0.0434, 0.6783], ["O", 0.115, 0.9904, 0.8077], ["O", 0.9479, 0.2926, 0.7139], ["O", 0.4467, 0.4045, 0.7929], ["O", 0.4475, 0.3861, 0.967], ["O", 0.7245, 0.0088, 0.7359], ["O", 0.4032, 0.0489, 0.5582], ["In", 0.8271, 0.4326, 0.8976], ["Ga", 0.1958, 0.1467, 0.6216], ["O", 0.3163, 0.789, 0.8901], ["O", 0.502, 0.287, 0.8789], ["O", 0.1808, 0.8574, 0.7355], ["O", 0.6671, 0.4562, 0.8704], ["O", 0.105, 0.6446, 0.9787], ["Ga", 0.4502, 0.1729, 0.5918], ["O", 0.1682, 0.7026, 0.661], ["O", 0.7629, 0.4062, 0.7297], ["Ga", 0.8292, 0.9944, 0.7742], ["O", 0.0853, 0.4355, 0.5959], ["Ga", 0.8375, 0.2077, 0.933], ["O", 0.3785, 0.9074, 0.9759], ["Ga", 0.6441, 0.0929, 0.6479], ["In", 0.9472, 0.9186, 0.9276], ["In", 0.2654, 0.3896, 0.579], ["O", 0.5065, 0.9031, 0.6039], ["Ga", 0.4411, 0.8209, 0.7985], ["O", 0.1924, 0.331, 0.4847], ["Ga", 0.8986, 0.4451, 0.6978], ["O", 0.4163, 0.1597, 0.4799], ["O", 0.8926, 0.4241, 0.7987], ["In", 0.5363, 0.4558, 0.9198], ["O", 0.9683, 0.3723, 0.535], ["O", 0.7316, 0.2865, 0.5507], ["In", 0.3497, 0.37, 0.8451], ["O", 0.9858, 0.266, 0.9395], ["O", 0.605, 0.6808, 0.4569], ["O", 0.6128, 0.448, 0.4932], ["O", 0.1574, 0.6026, 0.4548], ["O", 0.901, 0.2641, 0.6169], ["O", 0.0213, 0.0219, 0.8865]]}, "structure_after_r2scan": {"lattice_angstrom": [[11.81, 0.0, 0.0], [0.0, 11.81, 0.0], [0.0, 0.0, 34.16]], "sites_fractional": [["In", 0.9613, 0.9634, 0.4452], ["In", 0.2688, 0.2791, 0.4291], ["In", 0.9874, 0.5252, 0.4432], ["In", 0.2519, 0.7327, 0.4302], ["In", 0.4645, 0.9962, 0.4409], ["In", 0.7847, 0.2476, 0.4291], ["In", 0.5258, 0.5155, 0.4391], ["In", 0.7242, 0.7578, 0.4226], ["P", 0.1124, 0.3857, 0.3917], ["P", 0.3691, 0.1261, 0.3905], ["P", 0.1163, 0.8726, 0.3961], ["P", 0.3846, 0.6132, 0.3883], ["P", 0.6322, 0.3718, 0.3925], ["P", 0.8871, 0.1065, 0.3877], ["P", 0.6047, 0.8962, 0.3869], ["P", 0.8676, 0.6261, 0.3904], ["In", 0.0036, 0.2497, 0.3468], ["In", 0.2414, 0.9945, 0.3482], ["In", 0.9995, 0.7504, 0.3479], ["In", 0.2474, 0.4978, 0.3467], ["In", 0.5032, 0.2521, 0.3474], ["In", 0.7477, 0.0, 0.345], ["In", 0.4979, 0.75, 0.346], ["In", 0.7489, 0.4966, 0.3464], ["P", 0.125, 0.125, 0.3025], ["P", 0.375, 0.375, 0.3025], ["P", 0.125, 0.625, 0.3025], ["P", 0.375, 0.875, 0.3025], ["P", 0.625, 0.125, 0.3025], ["P", 0.875, 0.375, 0.3025], ["P", 0.625, 0.625, 0.3025], ["P", 0.875, 0.875, 0.3025], ["In", 0.0, 0.0, 0.2593], ["In", 0.25, 0.25, 0.2593], ["In", 0.0, 0.5, 0.2593], ["In", 0.25, 0.75, 0.2593], ["In", 0.5, 0.0, 0.2593], ["In", 0.75, 0.25, 0.2593], ["In", 0.5, 0.5, 0.2593], ["In", 0.75, 0.75, 0.2593], ["P", 0.125, 0.375, 0.2161], ["P", 0.375, 0.125, 0.2161], ["P", 0.125, 0.875, 0.2161], ["P", 0.375, 0.625, 0.2161], ["P", 0.625, 0.375, 0.2161], ["P", 0.875, 0.125, 0.2161], ["P", 0.625, 0.875, 0.2161], ["P", 0.875, 0.625, 0.2161], ["In", 0.0, 0.25, 0.1729], ["In", 0.25, 0.0, 0.1729], ["In", 0.0, 0.75, 0.1729], ["In", 0.25, 0.5, 0.1729], ["In", 0.5, 0.25, 0.1729], ["In", 0.75, 0.0, 0.1729], ["In", 0.5, 0.75, 0.1729], ["In", 0.75, 0.5, 0.1729], ["P", 0.125, 0.125, 0.1296], ["P", 0.375, 0.375, 0.1296], ["P", 0.125, 0.625, 0.1296], ["P", 0.375, 0.875, 0.1296], ["P", 0.625, 0.125, 0.1296], ["P", 0.875, 0.375, 0.1296], ["P", 0.625, 0.625, 0.1296], ["P", 0.875, 0.875, 0.1296], ["In", 0.0039, 0.998, 0.0861], ["In", 0.2476, 0.2545, 0.0871], ["In", 0.9973, 0.499, 0.0865], ["In", 0.2479, 0.7544, 0.0857], ["In", 0.5045, 0.9958, 0.0847], ["In", 0.7571, 0.246, 0.0858], ["In", 0.5079, 0.4932, 0.0861], ["In", 0.7451, 0.7491, 0.0849], ["P", 0.1306, 0.3858, 0.0424], ["P", 0.379, 0.1349, 0.0451], ["P", 0.1236, 0.8796, 0.0376], ["P", 0.3842, 0.6287, 0.0461], ["P", 0.6357, 0.37, 0.0411], ["P", 0.8899, 0.1276, 0.0404], ["P", 0.6204, 0.8653, 0.0381], ["P", 0.858, 0.6064, 0.0421], ["In", 0.0354, 0.2406, 0.998], ["In", 0.2579, 0.0204, 0.9982], ["In", 0.9804, 0.7412, 0.0056], ["In", 0.2424, 0.5446, 0.9995], ["In", 0.523, 0.2343, 0.9982], ["In", 0.7607, 0.9949, 0.0013], ["In", 0.4554, 0.7536, 0.9898], ["In", 0.7559, 0.4712, 0.9885], ["O", 0.6618, 0.223, 0.7964], ["O", 0.2103, 0.4652, 0.8348], ["O", 0.0587, 0.2293, 0.8436], ["O", 0.2536, 0.7693, 0.5818], ["In", 0.7922, 0.1241, 0.5251], ["O", 0.915, 0.123, 0.4753], ["O", 0.8955, 0.1202, 0.7779], ["O", 0.8399, 0.8344, 0.4592], ["O", 0.2971, 0.4675, 0.6292], ["In", 0.6549, 0.6415, 0.56], ["O", 0.7225, 0.1895, 0.6725], ["O", 0.1926, 0.4251, 0.9563], ["O", 0.5582, 0.9204, 0.4854], ["Ga", 0.1194, 0.5271, 0.7388], ["O", 0.1708, 0.9933, 0.598], ["In", 0.2657, 0.4938, 0.4837], ["In", 0.376, 0.1394, 0.6971], ["O", 0.4496, 0.6938, 0.6694], ["In", 0.3874, 0.1226, 0.8828], ["In", 0.8178, 0.2718, 0.7657], ["Ga", 0.4897, 0.7645, 0.4803], ["In", 0.0838, 0.7822, 0.6144], ["O", 0.4983, 0.5808, 0.5847], ["In", 0.8395, 0.5735, 0.7703], ["In", 0.4913, 0.8173, 0.8815], ["In", 0.1227, 0.9792, 0.6981], ["In", 0.9018, 0.1591, 0.6677], ["In", 0.2881, 0.7478, 0.6989], ["O", 0.2329, 0.0427, 0.8853], ["In", 0.8094, 0.8651, 0.5942], ["In", 0.1122, 0.1699, 0.9009], ["In", 0.0427, 0.2281, 0.4978], ["In", 0.7238, 0.712, 0.9322], ["O", 0.4085, 0.6563, 0.814], ["O", 0.1157, 0.7436, 0.8327], ["O", 0.6268, 0.693, 0.8733], ["In", 0.5271, 0.2836, 0.4895], ["In", 0.558, 0.5641, 0.8312], ["In", 0.3667, 0.4241, 0.7354], ["In", 0.1291, 0.528, 0.6411], ["In", 0.4618, 0.5257, 0.641], ["In", 0.5573, 0.9347, 0.5458], ["O", 0.5049, 0.9912, 0.8906], ["O", 0.6499, 0.6036, 0.7793], ["In", 0.5798, 0.8058, 0.6471], ["In", 0.5133, 0.9943, 0.9517], ["In", 0.3664, 0.658, 0.5525], ["O", 0.8492, 0.82, 0.9698], ["In", 0.327, 0.9124, 0.6083], ["O", 0.0135, 0.8837, 0.5003], ["O", 0.9024, 0.7941, 0.651], ["O", 0.5256, 0.7542, 0.5355], ["O", 0.9482, 0.0044, 0.6902], ["O", 0.2651, 0.2703, 0.8923], ["O", 0.9912, 0.6274, 0.6064], ["O", 0.7248, 0.9874, 0.5561], ["In", 0.9809, 0.6645, 0.8627], ["O", 0.4069, 0.1431, 0.9489], ["In", 0.0512, 0.4992, 0.933], ["In", 0.624, 0.3408, 0.691], ["In", 0.9689, 0.0792, 0.8314], ["In", 0.5599, 0.6515, 0.7279], ["O", 0.2877, 0.3026, 0.7012], ["Ga", 0.1978, 0.7252, 0.9341], ["O", 0.8326, 0.049, 0.9467], ["O", 0.7948, 0.7526, 0.5445], ["In", 0.8207, 0.879, 0.6964], ["O", 0.4288, 0.5045, 0.8726], ["In", 0.8434, 0.6302, 0.6469], ["In", 0.0526, 0.3916, 0.8204], ["O", 0.8564, 0.6793, 0.8187], ["O", 0.4452, 0.7921, 0.7433], ["O", 0.2707, 0.9133, 0.6682], ["O", 0.3555, 0.1738, 0.8194], ["O", 0.9466, 0.6136, 0.5012], ["O", 0.1549, 0.2295, 0.5816], ["O", 0.0546, 0.4633, 0.6922], ["In", 0.4926, 0.2111, 0.7796], ["In", 0.7359, 0.7971, 0.8366], ["In", 0.9641, 0.5316, 0.5559], ["O", 0.2041, 0.1048, 0.7332], ["In", 0.6559, 0.2604, 0.8546], ["O", 0.373, 0.8447, 0.4536], ["In", 0.2629, 0.0423, 0.7876], ["O", 0.4287, 0.0543, 0.7541], ["In", 0.3004, 0.2873, 0.9515], ["Ga", 0.9011, 0.7689, 0.5044], ["O", 0.2659, 0.5745, 0.7268], ["Ga", 0.0, 0.2778, 0.5809], ["In", 0.0527, 0.7965, 0.7773], ["O", 0.5656, 0.8483, 0.8198], ["In", 0.1214, 0.2692, 0.7156], ["O", 0.3214, 0.6661, 0.9593], ["O", 0.1752, 0.0939, 0.5094], ["O", 0.5846, 0.1544, 0.6064], ["O", 0.6533, 0.7873, 0.7036], ["O", 0.8519, 0.7729, 0.8911], ["In", 0.2731, 0.6185, 0.8539], ["O", 0.6847, 0.1999, 0.4779], ["O", 0.7478, 0.3266, 0.9465], ["In", 0.1879, 0.8901, 0.8621], ["O", 0.1704, 0.1565, 0.9677], ["O", 0.8275, 0.4546, 0.6459], ["In", 0.7726, 0.3985, 0.5093], ["O", 0.1049, 0.8458, 0.9201], ["O", 0.3794, 0.2601, 0.5544], ["O", 0.0979, 0.1542, 0.6645], ["O", 0.3796, 0.6388, 0.4895], ["O", 0.9797, 0.8806, 0.5815], ["O", 0.8134, 0.2377, 0.8779], ["O", 0.5696, 0.8103, 0.9418], ["O", 0.8986, 0.8553, 0.7536], ["In", 0.0689, 0.9911, 0.5452], ["O", 0.9726, 0.4817, 0.8716], ["O", 0.4989, 0.2559, 0.7205], ["O", 0.3229, 0.9002, 0.8165], ["O", 0.8771, 0.5303, 0.9427], ["O", 0.8161, 0.9526, 0.8269], ["O", 0.2538, 0.5178, 0.5434], ["O", 0.7753, 0.5034, 0.5615], ["Ga", 0.3187, 0.1335, 0.5224], ["O", 0.1344, 0.3843, 0.7632], ["O", 0.3393, 0.1433, 0.6343], ["O", 0.5878, 0.3952, 0.635], ["O", 0.8738, 0.3837, 0.4591], ["O", 0.9647, 0.138, 0.5505], ["O", 0.702, 0.7087, 0.6167], ["O", 0.3951, 0.3889, 0.4573], ["O", 0.8501, 0.5854, 0.7092], ["In", 0.5508, 0.9392, 0.7318], ["O", 0.643, 0.5615, 0.9505], ["O", 0.1356, 0.6204, 0.8975], ["O", 0.5086, 0.4945, 0.7045], ["O", 0.7196, 0.9445, 0.6439], ["In", 0.7361, 0.349, 0.6043], ["O", 0.0269, 0.6173, 0.7673], ["O", 0.624, 0.0974, 0.9807], ["O", 0.5131, 0.0204, 0.6787], ["O", 0.1009, 0.9721, 0.8092], ["O", 0.9396, 0.2795, 0.7123], ["O", 0.439, 0.3869, 0.7907], ["O", 0.452, 0.3743, 0.9641], ["O", 0.7155, 0.9921, 0.7361], ["O", 0.3977, 0.0364, 0.5585], ["In", 0.822, 0.42, 0.8966], ["Ga", 0.1861, 0.1326, 0.6215], ["O", 0.3173, 0.7688, 0.886], ["O", 0.4971, 0.2707, 0.8768], ["O", 0.1692, 0.8418, 0.7347], ["O", 0.6629, 0.442, 0.868], ["O", 0.0984, 0.641, 0.9743], ["Ga", 0.4408, 0.1605, 0.5924], ["O", 0.1615, 0.6929, 0.659], ["O", 0.7522, 0.3899, 0.7274], ["Ga", 0.8217, 0.9806, 0.7742], ["O", 0.0742, 0.4247, 0.5948], ["Ga", 0.836, 0.1973, 0.9314], ["O", 0.3762, 0.908, 0.9758], ["Ga", 0.6343, 0.0777, 0.6493], ["In", 0.9333, 0.9102, 0.9233], ["In", 0.2538, 0.3781, 0.5782], ["O", 0.4992, 0.8887, 0.6035], ["Ga", 0.4282, 0.803, 0.7975], ["O", 0.1848, 0.322, 0.4833], ["Ga", 0.887, 0.4309, 0.696], ["O", 0.4204, 0.1463, 0.4819], ["O", 0.889, 0.4115, 0.7944], ["In", 0.5372, 0.4459, 0.9175], ["O", 0.9585, 0.3589, 0.5341], ["O", 0.7228, 0.2737, 0.5498], ["In", 0.3456, 0.3544, 0.8439], ["O", 0.982, 0.2664, 0.9382], ["O", 0.5991, 0.6738, 0.4555], ["O", 0.6047, 0.4402, 0.4923], ["O", 0.1529, 0.5941, 0.4531], ["O", 0.8884, 0.2498, 0.6165], ["O", 0.9926, 0.0401, 0.889]]}, "definitions": "The barrier for holes is the channel's valence edge less the insulator's, and that for electrons is the insulator's conduction edge less the channel's. By our own rule, the glass's valence edge passes over one filled level for every 20 anions, which in oxides usually puts it 0.2 to 0.7 eV under the highest, and with nitrogen can put it further. Its conduction edge passes over up to as many empty levels that are spread over fewer than ten atoms.", "run_times": ["r²SCAN and HSE06 on the channel's crystal in our DFT code (8 atoms): 28 s on 16 vCPUs (AMD EPYC).", "melt, quench and vibrations of the glass with PET-MAD, 6 runs (115 atoms): 1,125 to 2,936 s each on 4 vCPUs (AMD EPYC, Intel Xeon).", "r²SCAN relaxation of the glass in our DFT code, 6 runs (115 atoms): 161 to 411 s each on 16 vCPUs (AMD EPYC, Intel Xeon).", "levels of the glass in our DFT code, once with HSE06 and twice with dielectric-dependent PBE0, 6 runs (115 atoms): 314 to 656 s each on 16 vCPUs (AMD EPYC, Intel Xeon).", "melt and quench of the insulator on the channel with PET-MAD, 10 runs (265 atoms): 1,167 to 1,641 s each on 16 vCPUs (AMD EPYC).", "r²SCAN relaxation of the stack in our DFT code, 10 runs (265 atoms): 251 to 533 s each on 16 vCPUs (AMD EPYC, Intel Xeon)."]}